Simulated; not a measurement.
{"formula": "Tl3Cd2MnCl9", "space_group": "P-3m1", "property": "magnetic ground state among collinear orders", "method": {"name": "r²SCAN+U+rVV10 (U = 1.7 eV on Mn)", "program": "dft", "known_error": "On oxides and halides with a U in our tests, it told rightly whether a magnet has a net moment or is an antiferromagnet in 158 of 184, missed measured ordered moments by 0.3 μB on average, and gave an order to 10 of 11 that really have none. Its competing phases and elements may have used any of our builds. Put on one zero, their energies agreed within 0.13 meV per atom in nine of ten, but about one magnetic run in fifty ended in another state."}, "notes": ["The moments are spins alone, and a site's is that within a sphere whose radius is about 0.4 of its atom's shortest bond.", "The values with spin–orbit coupling rest on a further run, with no atom moved and the spins started along c. All the others leave it out.", "In our tests on five chlorides and bromides, the gap in r²SCAN with a U was up to 1.5 eV too narrow.", "The nearest spins form triangles, whose three spins can't all be opposed. So a non-collinear order, which this search leaves out, may be lower."], "caution": "Some of these results are doubtful; see the notes after them.", "values": {"magnetic_order": "antiferromagnetic", "kind_of_order_is_decided_in_this_method": true, "net_moment_μB_per_formula_unit": 0.0, "site_moments_μB": {"Mn": [4.44, -4.44]}, "with_spin_orbit": {"sizes_of_spin_moments_μB": {"Mn": 4.44}}, "without_it_on_the_same_k_points": {"sizes_of_spin_moments_μB": {"Mn": 4.44}}, "list_of_orders": [{"order": "the ground state's order (spins opposed in 2/3 of the Mn–Mn pairs at 7.20 Å and all at 8.82 Å)", "energy_meV_per_magnetic_atom": -5.0}, {"order": "spins opposed in 2/3 of the Mn–Mn pairs at 7.20 Å and none at 8.82 Å", "energy_meV_per_magnetic_atom": -4.9}, {"order": "spins opposed in none of the Mn–Mn pairs at 7.20 Å and all at 8.82 Å", "energy_meV_per_magnetic_atom": -0.4}, {"order": "parallel spins", "energy_meV_per_magnetic_atom": 0}]}, "structure": {"cell": {"a": 7.204, "c": 8.822}, "sites": [["Tl", "1a", 0, 0, 0], ["Tl", "2d", "1/3", "2/3", 0.3296], ["Cd", "2d", "1/3", "2/3", 0.8276], ["Mn", "1b", 0, 0, 0.5], ["Cl", "3e", 0.5, 0, 0], ["Cl", "6i", 0.1633, 0.8367, 0.6628]], "relaxed_in": "r²SCAN+U+rVV10 (U = 1.7 eV on Mn)", "starting_structure": "a calculated one from the Alexandria database"}, "ground_state": {"method": "r²SCAN+U+rVV10", "program": "dft", "energy_above_hull_meV_per_atom": 43}, "notes_on_the_results": {"notes": ["By their coarse meshes of k-points, the list's energies can be several meV off.", "Spins are opposed in 2/3 of the Mn–Mn pairs at 7.20 Å and in all at 8.82 Å. The spins form alternating (011) layers, 5.1 Å apart. With its spins parallel, the net moment is 5.00 μB per formula unit, which counts the spin outside the spheres too.", "This is the lowest state found from four collinear starts. The list's distances and energies, per Mn, are from rougher runs with fewer k-points, on the structure relaxed from parallel spins. With the full k-points, and relaxed only where that promised a gain, this state lies 5.0 meV per Mn below parallel spins. Relaxing this order promised next to no gain, so its structure is the one to which the parallel start relaxed."]}}